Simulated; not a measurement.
{"formula": "Cs2Al2Si3S10", "space_group": "Fdd2", "property": "relaxed structure and formation energy", "method": {"name": "r²SCAN+rVV10", "program": "dft"}, "notes": ["A learned potential took the relaxation's first steps, and DFT finished it. No distortion of lower symmetry was looked for, except any that an order of spins or orbitals brings, so the crystal may be unstable against one.", "The hull is built from a list of measured and predicted phases of these elements, in the same method. Most of those were relaxed by a learned potential and then loosely by DFT, which in a few left the potential's cell as it was.", "A label such as Si1 counts that element's sites, in the structure's order.", "The formation energy is relative to bcc Cs, fcc Al, diamond Si and orthorhombic S₈.", "Our list of phases has no other structure of this formula, so none was compared.", "The gap in r²SCAN+rVV10 is typically 20 to 30% too narrow, by our tests."], "values": {"formation_energy_eV_per_atom": -1.163, "energy_above_hull_meV_per_atom": 18, "cohesive_energy_eV_per_atom": 4.36, "band_gap_eV": 3.73, "gap_is_direct": false, "least_direct_gap_eV": 3.77, "density_g_per_cm3": 2.66, "volume_Å3_per_atom": 26.58, "magnetic_order": "none", "dimensions_of_bonding": 3, "is_polar": true, "nearest_neighbours_Å": {"Si–S": 2.1, "Al–S": 2.25, "Cs–S": 3.5}, "neighbours": {"Cs": "10 S at 3.50 to 4.09 Å", "Al": "4 S (3 at 2.25 and 1 at 2.29 Å) [AlS₄ tetrahedron, angles 97 to 122°]", "Si1 and Si2": "4 S at 2.10 to 2.16 Å [SiS₄ tetrahedron, angles 101 to 127°]", "S1": "2 Si at 2.15 and 2.16 Å (115° apart) and 2 Cs at 3.50 and 3.73 Å", "S2": "1 Si at 2.13 Å, 1 Al at 2.29 Å (Si–S–Al 111°) and 3 Cs (1 at 3.59, 1 at 3.68 and 1 at 3.91 Å)", "S3": "1 Si at 2.10 Å, 1 Al at 2.25 Å (Si–S–Al 115°) and 1 Cs at 3.52 Å", "S4 and S5": "1 Si at 2.12 Å, 1 Al at 2.25 Å (Si–S–Al 109 to 113°) and 2 Cs at 3.65 to 4.09 Å"}, "shortest_distances_of_other_pairs_Å": {"Al–Si": 3.55, "Si–Si": 3.64}, "lowest_mixture_of_other_formulas": [{"formula": "CsAlSiS4", "space_group": "I-4", "share_of_atoms": 0.824, "formation_energy_eV_per_atom": -1.273, "structure_is_from": "our own calculations"}, {"formula": "SiS2", "space_group": "P2_1/c", "share_of_atoms": 0.176, "formation_energy_eV_per_atom": -0.753, "structure_is_from": "the Materials Project"}], "energy_above_that_mixture_meV_per_atom": 18}, "structure": {"cell": {"a": 20.858, "b": 22.84, "c": 7.587}, "sites": [["Cs", "16b", 0.0517, 0.1883, 0], ["Al", "16b", 0.0432, 0.0862, 0.4917], ["Si", "8a", 0, 0, 0.8804], ["Si", "16b", 0.1009, 0.463, 0.756], ["S", "16b", 0.0503, 0.4332, 0.5244], ["S", "16b", 0.0515, 0.186, 0.4852], ["S", "16b", 0.0642, 0.4181, 0.9758], ["S", "16b", 0.073, 0.0499, 0.7557], ["S", "16b", 0.106, 0.0554, 0.2697]], "relaxed_in": "r²SCAN+rVV10", "before_relaxation": {"source": "a guess, made by putting other elements into another crystal's structure, and relaxing or resizing it with learned potentials", "space_group": "Fdd2", "cell": {"a": 21.409, "b": 22.72, "c": 7.687}, "sites": [["Cs", "16b", 0.0565, 0.1896, 0], ["Al", "16b", 0.0416, 0.0865, 0.4937], ["Si", "8a", 0, 0, 0.8847], ["Si", "16b", 0.0983, 0.4611, 0.7579], ["S", "16b", 0.0491, 0.4324, 0.5264], ["S", "16b", 0.0558, 0.1862, 0.4862], ["S", "16b", 0.0632, 0.4132, 0.9712], ["S", "16b", 0.0703, 0.0492, 0.7551], ["S", "16b", 0.1022, 0.0539, 0.2754]]}}, "notes_on_the_results": {"notes": ["Through its 4 S, Al shares corners with 4 Si. Through its 4 S, Si1 shares corners with 2 Al and 2 Si (Si–S–Si 115°). Through its 4 S, Si2 shares corners with 3 Al and 1 Si (Si–S–Si 115°). That count leaves out Cs.", "The SiS₂ in the mixture lies 7 meV per atom below a measured form, which is in space group Ibam (COD 1010272).", "The relaxed crystal is itself among the listed phases, one built by analogy with a form of Cs₂Al₂Si₃O₁₀.", "No moments survive from a start with parallel spins.", "The band gap is indirect, from a point near k = (0, 0, 0.54) to Γ. The least direct gap lies at a point near k = (0, 0, 0.46). Here k is in the reciprocal axes of the conventional cell."], "on_the_method": {"known_error": "On compounds with a large volume per atom in our tests, it missed measured formation enthalpies by 0.06 eV per atom and volumes by 1.7% on average. Its competing phases and elements may have used any of our builds. Put on one zero, their energies agreed within 0.13 meV per atom in nine of ten, but about one magnetic run in fifty ended in another state."}}, "run_times": {"relaxation_and_ground_state": ["The learned potential PET-MAD, first guess at the structure, which DFT may not use (34 atoms): 11 s on 4 vCPUs (Intel Xeon).", "r²SCAN+rVV10 single point, 2 runs (34 atoms): 27 s (12 k-points, spin-polarised) and 31 s (45 k-points) on 16 vCPUs (Intel Xeon).", "r²SCAN+rVV10 relaxation (34 atoms, 12 k-points, 7 steps): 45 s on 16 vCPUs (Intel Xeon).", "r²SCAN+rVV10 single point with band energies, 3 runs (34 atoms, 12 k-points): from 20 s (bands at 18 k-points) to 58 s (bands at 44 k-points) on 16 vCPUs, summing to 1.8 min.", "Together these used 57 vCPU-minutes."]}}